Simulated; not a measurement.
{"formula": "Rb4MgCdPb2", "space_group": "C2/m", "property": "phonon spectrum", "method": {"name": "harmonic phonons by finite displacements in r²SCAN", "program": "The DFT code for the forces and phonopy 4.13 for the interpolation, with our own scripts for the force constants and sums", "known_error": "In our tests of r²SCAN on insulators without moments, the highest optical frequency at Γ, without any longitudinal shift, was typically 1.3% from the measured one (91 crystals) and the entropy at 298 K 1.2% (62), with nine in ten within about 6 and 4%, but one soft polar mode was 30% too low."}, "notes": ["The force constants are from frozen waves at 6 distinct wavevectors, on a superlattice that is at least 13 Å across. The softest waves were calculated again with more k-points.", "The sums over the modes are given whether or not the crystal survives to each temperature, and leave out anharmonicity and thermal expansion.", "An instability between the calculated wavevectors could be missed, as could a weak one to a uniform strain.", "The Debye temperature is that of a Debye spectrum with the same mean frequency, and can lie far from the usual one, which rests on the sound waves.", "A negative frequency is an imaginary one.", "Wavevectors q are in the reciprocal axes of the conventional cell. After ≡ comes the shortest equivalent one.", "The vibrations are calculated without spin–orbit coupling, which can shift them with such heavy atoms.", "The remaining notes are on the crystal's structure and ground state.", "Without spin–orbit coupling, the gap in r²SCAN of a compound of Pb, Bi or Po can be far wider than the real one, as it is in PbTe and Bi₂Te₃."], "caution": "Some of these results are doubtful; see the notes after them.", "values": {"has_imaginary_modes": false, "highest_frequency_cm-1": 275, "optical_frequencies_at_gamma_cm-1": [35, 45, 45, 47, 49, 52, 54, 55, 56, 58, 61, 63, 63, 66, 73, 78, 87, 121, 133, 143, 269], "frequencies_at_zone_boundary_cm-1": {"q = (1, 0, 0) ≡ (0, 1, 0)": [20, 22, 25, 35, 37, 42, 45, 51, 52, 55, 55, 56, 59, 60, 62, 69, 70, 73, 79, 87, 120, 133, 144, 270], "q = (0, 0, 1/2)": [24, 24, 33, 36, 37, 38, 42, 42, 51, 51, 55, 55, 59, 60, 71, 72, 73, 73, 79, 81, 123, 123, 149, 274], "q = (1/2, 1/2, 0)": [27, 29, 31, 35, 40, 42, 44, 44, 49, 51, 54, 54, 56, 62, 66, 70, 70, 71, 75, 87, 118, 133, 145, 270], "q = (1/2, 1/2, 1/2)": [27, 29, 33, 34, 41, 42, 42, 42, 49, 49, 52, 55, 60, 60, 68, 70, 72, 73, 82, 83, 123, 126, 148, 274], "q = (1, 0, 1/2)": [34, 35, 35, 36, 40, 41, 42, 42, 48, 48, 53, 54, 62, 62, 63, 68, 73, 75, 78, 80, 122, 124, 147, 272]}, "dispersion_cm-1": {"(ζ, 0, 0)": {"ζ = 0": [0, 0, 0, 35, 45, 45, 47, 49, 52, 54, 55, 56, 58, 61, 63, 63, 66, 73, 78, 87, 121, 133, 143, 269], "ζ = 1/4*": [-3, 15, 22, 36, 42, 45, 47, 48, 48, 52, 56, 56, 58, 62, 64, 65, 68, 75, 77, 86, 120, 133, 144, 269], "ζ = 1/2*": [10, 26, 34, 37, 40, 42, 42, 46, 49, 53, 54, 55, 56, 63, 66, 69, 70, 72, 76, 87, 118, 133, 145, 270], "ζ = 3/4*": [18, 27, 29, 35, 38, 42, 46, 49, 51, 53, 55, 55, 60, 61, 65, 69, 69, 72, 78, 87, 119, 133, 144, 270], "ζ = 1": [20, 22, 25, 35, 37, 42, 45, 51, 52, 55, 55, 56, 59, 60, 62, 69, 70, 73, 79, 87, 120, 133, 144, 270]}, "(0, ζ, 0)": {"ζ = 0": [0, 0, 0, 35, 45, 45, 47, 49, 52, 54, 55, 56, 58, 61, 63, 63, 66, 73, 78, 87, 121, 133, 143, 269], "ζ = 1/4*": [6, 8, 18, 35, 44, 46, 47, 48, 52, 54, 54, 56, 59, 59, 61, 64, 68, 73, 78, 87, 121, 133, 143, 269], "ζ = 1/2*": [13, 15, 32, 32, 43, 43, 46, 48, 51, 53, 55, 57, 57, 59, 62, 67, 69, 75, 76, 87, 121, 133, 144, 270], "ζ = 3/4*": [19, 21, 25, 38, 39, 40, 45, 51, 52, 52, 55, 57, 57, 59, 63, 69, 70, 74, 78, 87, 120, 133, 144, 270], "ζ = 1": [20, 22, 25, 35, 37, 42, 45, 51, 52, 55, 55, 56, 59, 60, 62, 69, 70, 73, 79, 87, 120, 133, 144, 270]}, "(0, 0, ζ)": {"ζ = 0": [0, 0, 0, 35, 45, 45, 47, 49, 52, 54, 55, 56, 58, 61, 63, 63, 66, 73, 78, 87, 121, 133, 143, 269], "ζ = 1/8*": [7, 9, 13, 34, 44, 45, 46, 48, 51, 51, 53, 56, 57, 64, 65, 66, 68, 73, 77, 86, 121, 131, 144, 270], "ζ = 1/4*": [13, 19, 25, 32, 41, 43, 43, 48, 50, 50, 51, 57, 57, 67, 67, 69, 73, 74, 74, 84, 122, 128, 146, 272], "ζ = 3/8*": [19, 28, 28, 34, 37, 39, 42, 45, 51, 51, 51, 56, 58, 65, 70, 71, 72, 74, 77, 82, 123, 124, 148, 274], "ζ = 1/2": [24, 24, 33, 36, 37, 38, 42, 42, 51, 51, 55, 55, 59, 60, 71, 72, 73, 73, 79, 81, 123, 123, 149, 274]}}, "density_of_states": {"bin_width_cm-1": 20, "percent_of_modes": [2, 17, 34, 25, 5, 1, 7, 4, 0, 0, 0, 0, 0, 4]}, "mean_frequency_cm-1": 72, "mean_frequency_by_element_cm-1": {"Rb": 55, "Mg": 167, "Cd": 74, "Pb": 56}, "debye_temperature_of_the_mean_frequency_K": 138, "widest_gap_cm-1": 120, "branch_groups": [{"branches": 20, "range_cm-1": [0, 87], "kinetic_energy_percent": {"Rb": 60, "Pb": 29, "Cd": 11}}, {"branches": 2, "range_cm-1": [118, 133], "kinetic_energy_percent": {"Mg": 94}}, {"branches": 1, "range_cm-1": [143, 149], "kinetic_energy_percent": {"Cd": 76, "Pb": 21}}, {"branches": 1, "range_cm-1": [269, 275], "kinetic_energy_percent": {"Mg": 94}}], "zero_point_energy_meV_per_atom": 13.3, "vibrational_free_energy_meV_per_atom": {"50 K": 10, "100 K": -2, "200 K": -43, "298 K": -95, "600 K": -301, "1000 K": -635}, "vibrational_entropy_J_per_K_mol_atoms": {"50 K": 16.0, "100 K": 30.2, "200 K": 46.4, "298 K": 56.2, "600 K": 73.5, "1000 K": 86.2}, "isochoric_heat_capacity_J_per_K_mol_atoms": {"50 K": 18.1, "100 K": 22.4, "200 K": 24.2, "298 K": 24.6, "600 K": 24.9, "1000 K": 24.9}, "isochoric_specific_heat_at_298_K_J_per_g_K": 0.22, "mean_on_site_force_constant_N_per_m": {"Rb": 17, "Mg": 47, "Cd": 49, "Pb": 54}, "rms_displacement_along_one_axis_at_298_K_Å": null, "rms_displacement_along_one_axis_at_0_K_Å": null, "rms_displacement_by_axis_at_298_K_Å": null}, "structure": {"cell": {"a": 8.952, "b": 11.587, "c": 6.71, "beta": 89.97}, "sites": [["Rb", "8j", 0.1413, 0.3292, 0.2537], ["Mg", "2a", 0, 0, 0], ["Cd", "2c", 0, 0, 0.5], ["Pb", "4i", 0.2567, 0, 0.2473]], "relaxed_in": "r²SCAN", "starting_structure": "a calculated one from the Open Quantum Materials Database"}, "ground_state": {"method": "r²SCAN", "program": "dft", "energy_above_hull_meV_per_atom": 0, "magnetic_order": "none"}, "notes_on_the_results": {"notes": ["With so small a gap the electrons are smeared by 0.15 eV, as a metal's are, which can put some of them across it.", "The band gap in r²SCAN is too small for Born charges, so the LO–TO splitting is left out near Γ, and the top of each band of modes may be too low. So may the highest frequency, and any gap between the bands may be too wide or not be real.", "No mode is imaginary at the wavevectors that were calculated. Between them the interpolation dips to 4i cm⁻¹ in a few modes, which is probably its own error. Calculated directly at q = (1/8, 1/8, 1/8), where it gave 4i, the lowest mode is 9 cm⁻¹.", "The zone's boundary is listed only where a wave doubles the cell. The softest mode there has 62% of its kinetic energy on Pb and 38% on Rb, and moves the atoms mostly along b. Pb moves furthest.", "The displacements are unsettled and may be far off, and the sums at 50 to 200 K are less sure than the rest, since they rest on the longest waves, which the interpolation makes too soft.", "The dispersion's lines are in the reciprocal axes of the conventional cell, and run from Γ up to the wave that doubles the primitive cell. A point with * is interpolated, which is least sure for the lowest branches, and can make a real mode imaginary. Here the interpolation may well make the lowest modes too soft. Without the LO–TO splitting, its longitudinal modes may be too low at ζ = 0, and any interpolated point is less sure."]}, "run_times": {"this_property": ["r²SCAN single point, 92 runs: from 16 s (8 atoms, 288 k-points) to 11 min (64 atoms, 36 k-points) on 16 vCPUs, summing to 3.0 h.", "phonopy, phonon spectrum and thermal properties from given force constants (8 atoms): 2 s on 4 vCPUs (AMD EPYC).", "phonopy, phonon density of states from given force constants (8 atoms): 2 s on 4 vCPUs (AMD EPYC).", "phonopy, phonon dispersion from given force constants (8 atoms): 2 s on 4 vCPUs (AMD EPYC).", "Together these used 48 vCPU-hours."]}}